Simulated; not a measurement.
{"series": "recombinative desorption, as the site's atoms change (reaction: I* + H* → HI(g); crystal: Si; face: (111); cover of the other sites: H; site: two neighbouring top atoms)", "what_changes": "the site's atoms", "about": "These values are gathered from the members' own records, and the series may have further members that aren't given here. A pair of members is compared in the methods that have both. The methods disagree on it if two put it in opposite orders, each by more than any stated margin, and it's otherwise too close to tell if one is within that margin. Signs are counted likewise. A percentage is null where the mean size is within the margin. Agreement between methods doesn't show that they're right.", "quantities": [{"quantity": "the largest rise on the whole way from the reactants to the products, any desorption included, in eV", "methods_and_checks": ["Plane-wave PAW DFT on slabs in the DFT code, with no zero-point terms. A learned potential proposed the structures, r²SCAN+rVV10 converged them, and any other method is a single point on those. This sort of step missed our check against measurements. Against 6 measured barriers to the desorption of H₂ from Si, Ge and diamond, and of HCl and HBr from Ge, with zero-point terms added and the lowest of our mechanisms for each, r²SCAN+rVV10 was off by 0.33 eV on average (15% of their mean size), and too high in 4. On the same structures the error was 0.34 eV (15%) in HSE06-D3(BJ), 0.43 eV (19%) in rev-vdW-DF2, 0.49 eV (21%) in RPBE. Of 8 differences over 0.3 eV between those cases, r²SCAN+rVV10 had the right sign in 8, and was off by 0.63 eV (39%) on average. Most of the references rest on desorption peaks with an assumed prefactor, and are uncertain by about 15%. The largest misses, on diamond, are each for one mechanism. RPBE has no dispersion term, so can put a state that dispersion binds, as it does a large adsorbed molecule, far too high. The methods' agreement is therefore also counted without it."], "members": [{"member": "at two neighbouring top atoms (Ge–I and Ge–H)", "note": "No saddle was found.", "r²SCAN+rVV10": 2.81, "HSE06-D3(BJ)": 2.95, "rev-vdW-DF2": 2.71, "RPBE": 2.22}, {"member": "at two neighbouring top atoms (Si–I and Ge–H)", "note": "No saddle was found.", "r²SCAN+rVV10": 3.05, "HSE06-D3(BJ)": 3.18, "rev-vdW-DF2": 2.97, "RPBE": 2.48}, {"member": "at two neighbouring top atoms (Si–I and Si–H)", "note": "No saddle was found.", "r²SCAN+rVV10": 3.32, "HSE06-D3(BJ)": 3.43, "rev-vdW-DF2": 3.29, "RPBE": 2.79}], "agreement": {"margin": 0.03, "all methods but RPBE": {"on_each_member's_sign": {"agree": 3, "disagree": 0}, "on_each_pair's_order": {"agree": 3, "disagree": 0}}, "all methods": {"on_each_member's_sign": {"agree": 3, "disagree": 0}, "on_each_pair's_order": {"agree": 3, "disagree": 0}}, "HSE06-D3(BJ) against r²SCAN+rVV10": {"on_each_member's_sign": {"agree": 3, "disagree": 0}, "on_each_pair's_order": {"agree": 3, "disagree": 0}, "mean_difference": 0.127, "mean_absolute_difference_as_percent_of_the_mean_size": 4.1, "mean_absolute_difference_in_changes_between_members_as_percent_of_their_mean_size": 5.9}, "rev-vdW-DF2 against r²SCAN+rVV10": {"on_each_member's_sign": {"agree": 3, "disagree": 0}, "on_each_pair's_order": {"agree": 3, "disagree": 0}, "mean_difference": -0.07, "mean_absolute_difference_as_percent_of_the_mean_size": 2.3, "mean_absolute_difference_in_changes_between_members_as_percent_of_their_mean_size": 13.7}, "RPBE against r²SCAN+rVV10": {"on_each_member's_sign": {"agree": 3, "disagree": 0}, "on_each_pair's_order": {"agree": 3, "disagree": 0}, "mean_difference": -0.563, "mean_absolute_difference_as_percent_of_the_mean_size": 18.4, "mean_absolute_difference_in_changes_between_members_as_percent_of_their_mean_size": 11.8}}}, {"quantity": "the reaction energy, in eV", "methods_and_checks": ["Plane-wave PAW DFT on slabs in the DFT code, with no zero-point terms. A learned potential proposed the structures, r²SCAN+rVV10 converged them, and any other method is a single point on those. This sort of step missed our check against measurements. Against 6 measured barriers to the desorption of H₂ from Si, Ge and diamond, and of HCl and HBr from Ge, with zero-point terms added and the lowest of our mechanisms for each, r²SCAN+rVV10 was off by 0.33 eV on average (15% of their mean size), and too high in 4. On the same structures the error was 0.34 eV (15%) in HSE06-D3(BJ), 0.43 eV (19%) in rev-vdW-DF2, 0.49 eV (21%) in RPBE. Of 8 differences over 0.3 eV between those cases, r²SCAN+rVV10 had the right sign in 8, and was off by 0.63 eV (39%) on average. Most of the references rest on desorption peaks with an assumed prefactor, and are uncertain by about 15%. The largest misses, on diamond, are each for one mechanism. RPBE has no dispersion term, so can put a state that dispersion binds, as it does a large adsorbed molecule, far too high. The methods' agreement is therefore also counted without it."], "members": [{"member": "at two neighbouring top atoms (Ge–I and Ge–H)", "r²SCAN+rVV10": 2.81, "HSE06-D3(BJ)": 2.95, "rev-vdW-DF2": 2.71, "RPBE": 2.22}, {"member": "at two neighbouring top atoms (Si–I and Ge–H)", "r²SCAN+rVV10": 3.05, "HSE06-D3(BJ)": 3.18, "rev-vdW-DF2": 2.97, "RPBE": 2.48}, {"member": "at two neighbouring top atoms (Si–I and Si–H)", "r²SCAN+rVV10": 3.32, "HSE06-D3(BJ)": 3.43, "rev-vdW-DF2": 3.29, "RPBE": 2.79}], "agreement": {"margin": 0.03, "all methods but RPBE": {"on_each_member's_sign": {"agree": 3, "disagree": 0}, "on_each_pair's_order": {"agree": 3, "disagree": 0}}, "all methods": {"on_each_member's_sign": {"agree": 3, "disagree": 0}, "on_each_pair's_order": {"agree": 3, "disagree": 0}}, "HSE06-D3(BJ) against r²SCAN+rVV10": {"on_each_member's_sign": {"agree": 3, "disagree": 0}, "on_each_pair's_order": {"agree": 3, "disagree": 0}, "mean_difference": 0.127, "mean_absolute_difference_as_percent_of_the_mean_size": 4.1, "mean_absolute_difference_in_changes_between_members_as_percent_of_their_mean_size": 5.9}, "rev-vdW-DF2 against r²SCAN+rVV10": {"on_each_member's_sign": {"agree": 3, "disagree": 0}, "on_each_pair's_order": {"agree": 3, "disagree": 0}, "mean_difference": -0.07, "mean_absolute_difference_as_percent_of_the_mean_size": 2.3, "mean_absolute_difference_in_changes_between_members_as_percent_of_their_mean_size": 13.7}, "RPBE against r²SCAN+rVV10": {"on_each_member's_sign": {"agree": 3, "disagree": 0}, "on_each_pair's_order": {"agree": 3, "disagree": 0}, "mean_difference": -0.563, "mean_absolute_difference_as_percent_of_the_mean_size": 18.4, "mean_absolute_difference_in_changes_between_members_as_percent_of_their_mean_size": 11.8}}}]}